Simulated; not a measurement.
{"formula": "BaAu2BiP", "space_group": "P2_1/m", "property": "optical response and colour of a metal", "method": {"name": "r²SCAN+rVV10", "program": "dft", "known_error": "In our tests on 21 metals, its reflectance near 633 nm missed the measured one by 4 percentage points in the median, but by 19 to 28 in copper, TiN and AuAl₂, and in an earlier test by 38 in VN."}, "notes": ["The spectrum is that of independent particles, without local fields or spin–orbit coupling. The free electrons' damping isn't calculated, but taken as 0.1 eV. The transitions between bands are smeared by 0.1 eV, and their lifetimes, which would smooth peaks and dips, are left out.", "A reflectance is a flat surface's at normal incidence, and the colour is that of its mirror reflection in daylight. They and ε are means over polarisations. The film is free-standing and has that mean ε, and the sunlight is AM1.5G. The sphere is far smaller than the wavelength, and a value for a range is a mean over photon energy. The dip is the lowest clear local minimum from 390 to 750 nm, and its place is only rough.", "r²SCAN+rVV10 puts the filled d bands of Au too high, so any transitions from them begin too low, in a true metal by some tenths of an eV.", "The lowest plasmon is taken as the first energy at which ε₁ rises through zero with an ε₂ under 2, or under 5 if that zero is sharp. The strongest peak of energy loss can lie far higher. Over 8 eV ε₁ often grazes zero, so the plasmon can be many eV wide, and another zero could have counted. Its energy hasn't been tested against measurement."], "caution": "The crystal's structure or ground state is in some doubt; see the notes after the results.", "structure": {"cell": {"a": 5.384, "b": 4.32, "c": 11.142, "beta": 92.5}, "sites": [["Ba", "2e", 0.1456, 0.25, 0.2828], ["Au", "2e", 0.4155, 0.25, 0.8195], ["Au", "2e", 0.6413, 0.25, 0.4577], ["Bi", "2e", 0.7663, 0.25, 1.0121], ["P", "2e", 0.24, 0.25, 0.6195]], "relaxed_in": "r²SCAN+rVV10", "starting_structure": "a calculated one from the Open Quantum Materials Database"}, "values": {"unscreened_plasma_energy_of_free_electrons_eV": 3.84, "least_unscreened_plasma_energy_over_polarisations_eV": 0.82, "polarisation_of_plasmon_and_onset": "in the direction in which the crystal conducts best", "lowest_plasmon_eV": 11.13, "interband_onset_eV": null, "reflectance_percent": {"450 nm": 46, "550 nm": 47, "633 nm": 42, "650 nm": 41}, "permittivity_at_633_nm": {"ε1": 9.7, "ε2": 15}, "dip_in_reflectance": {"wavelength_nm": 690, "reflectance_percent": 41}, "interband_ε2": {"0.5 eV": 24, "0.75 eV": 12, "1 eV": 8.7, "1.25 eV": 10, "1.5 eV": 12, "2 eV": 15, "3 eV": 12, "5 eV": 6.9}, "colour_CIELAB": {"L*": 73, "a*": -4, "b*": 0, "C*": 4}, "sunlight_absorbed_by_an_opaque_piece_percent": 50, "daylight_through_a_10_nm_film_percent": 26, "width_of_hyperbolic_range_eV": 0.9, "absorption_of_a_small_sphere_in_water_um2_per_um3": {"400 to 700 nm": 15, "700 to 1350 nm": 8.5}, "mean_interband_ε2_from_800_to_2500_nm": 12}, "ground_state": {"method": "r²SCAN+rVV10", "program": "dft", "energy_above_hull_meV_per_atom": 25, "magnetic_order": "none"}, "notes_on_the_results": {"notes": ["The free electrons' plasma energy is 3.84 eV (4.8 along b, 4.5 along a and 0.8 perpendicular to the ab plane). The plasmon is given for light polarised in the direction in which the crystal conducts best. That polarisation's ε₁ first rises through zero at 1.73 eV, but with an ε₂ of 8.4 that is too damped to count as a plasmon. The lowest zero that is sharp, or has little loss, is the plasmon at 11.13 eV.", "Up to 8 eV, the mean ε₂ of the transitions between bands has a local peak of 18 at 2.2 eV. For light polarised in the direction in which the crystal conducts best, the ε₂ of the transitions between bands is already over 1 at 0.3 eV, the lowest energy that is looked at, so no onset is given. A clear window, in which it stays under 1 just above the plasmon, is looked for only where the plasmon lies under 5 eV.", "At 633 nm, by axis, ε is 3.2 + 7.9i along b, 7.4 + 13i at 21° from a and 19 + 22i at 24° from c. Depending on the polarisation, the reflectance runs from 33 to 51%, a contrast of 18 points.", "The absorption of a small sphere of it in water has no strong, clear peak between 0.5 and 5 eV, but rises to 67 μm² per μm³ by 5 eV. The sphere's plasmon needs ε₁ near −3.5 and a small ε₂.", "From 0.3 eV, the lowest energy that is looked at, to 1.20 eV the crystal is hyperbolic: ε₁ is negative for one polarisation and positive for another, and in both larger in size than ε₂. The loss matters least at 0.64 eV, where ε is −47 + 22i along a and 22 + 8.1i perpendicular to the ab plane. Its upper end is set by the negative ε₁, and just beyond it ε is −9.4 + 9.6i along b.", "The remaining notes are on the crystal's structure and ground state.", "The crystal's relaxation moved far from the starting structure."]}, "run_times": {"this_property": ["r²SCAN+rVV10 single point with independent-particle optics (10 atoms, 224 k-points, 56-point k-mesh for the optics, 152 bands, k·p interpolation between the k-points): 41 s on 16 vCPUs (AMD EPYC)."]}}